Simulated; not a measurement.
{"formula": "FeP2O7", "space_group": "P2_1", "property": "electric field gradients and quadrupole couplings", "method": {"name": "r²SCAN+U (U = 2.5 eV on Fe)", "program": "dft", "known_error": "In our tests on 74 crystals, none a known magnet or with a U, 83 quadrupole couplings lay typically 10% from the measured ones, but small ones can be far off, and in four salts with nearly degenerate d orbitals Fe's Mössbauer splittings were mostly 1.6 to 3 times too large."}, "notes": ["The gradients are for atoms at rest. Vzz is the tensor's principal value of largest size. A coupling is the size of eQVzz/h, for the isotope's tabulated quadrupole moment Q (Stone, IAEA, INDC(NDS)-0833, 2021). A site's number counts its element's sites in the structure's order.", "The gradients are those of the magnetic state, whose order, uneven filling of the orbitals or slight distortion can give a site a gradient or an asymmetry that the structure's symmetry forbids. Where it makes a site's atoms differ, the largest is given. An NQR line leaves out the hyperfine field of that order, which would split it.", "The remaining notes are on the crystal's structure and ground state.", "In our tests on oxides, the gap in r²SCAN with a U missed measured ones by 0.5 eV on average, and was about as often too wide as too narrow.", "r²SCAN+U can choose the wrong magnetic order, or give one to a crystal that really has none."], "caution": "Some of these results are doubtful; see the notes after them.", "structure": {"cell": {"a": 4.979, "b": 8.231, "c": 6.852, "beta": 104.73}, "sites": [["Fe", "2a", 0.2161, 0, 0.2325], ["P", "2a", 0.2598, 0.7398, 0.6143], ["P", "2a", 0.3719, 0.3139, -0.0002], ["O", "2a", 0.0234, 0.6719, 0.6931], ["O", "2a", 0.1321, 0.4335, 0.966], ["O", "2a", 0.1464, 0.8441, 0.4321], ["O", "2a", 0.2809, 0.14, 0.0094], ["O", "2a", 0.4346, 0.8601, 0.7828], ["O", "2a", 0.4506, 0.6033, 0.583], ["O", "2a", 0.464, 0.8362, 0.1566]], "relaxed_in": "r²SCAN+U (U = 2.5 eV on Fe)", "starting_structure": "a calculated one from the Alexandria database"}, "values": {"sites": {"Fe": {"Vzz_1e21_V_per_m2": -1.66, "asymmetry": 0.53}, "P1": {"Vzz_1e21_V_per_m2": 4.57, "asymmetry": 0.46}, "P2": {"Vzz_1e21_V_per_m2": 4.91, "asymmetry": 0.39}, "O1": {"Vzz_1e21_V_per_m2": -9.27, "asymmetry": 0.59, "Vzz_axis": "at 85° to its shortest bond (to P)", "isotope": "17O", "quadrupole_coupling_size_MHz": 5.74, "highest_NQR_line_MHz": 1.62}, "O2": {"Vzz_1e21_V_per_m2": -8.27, "asymmetry": 0.66, "Vzz_axis": "at 80° to its shortest bond (to P)", "isotope": "17O", "quadrupole_coupling_size_MHz": 5.12, "highest_NQR_line_MHz": 1.43}, "O3": {"Vzz_1e21_V_per_m2": 8.75, "asymmetry": 0.67, "Vzz_axis": "towards a neighbouring P", "isotope": "17O", "quadrupole_coupling_size_MHz": 5.41, "highest_NQR_line_MHz": 1.51}, "O4": {"Vzz_1e21_V_per_m2": 7.63, "asymmetry": 0.52, "Vzz_axis": "at 12° to its shortest bond (to P)", "isotope": "17O", "quadrupole_coupling_size_MHz": 4.72, "highest_NQR_line_MHz": 1.35}, "O5": {"Vzz_1e21_V_per_m2": 13.0, "asymmetry": 0.43, "Vzz_axis": "at 25° to its shortest bond (to P)", "isotope": "17O", "quadrupole_coupling_size_MHz": 8.05, "highest_NQR_line_MHz": 2.33}, "O6": {"Vzz_1e21_V_per_m2": 7.29, "asymmetry": 0.76, "Vzz_axis": "towards a neighbouring P", "isotope": "17O", "quadrupole_coupling_size_MHz": 4.52, "highest_NQR_line_MHz": 1.24}, "O7": {"Vzz_1e21_V_per_m2": 7.48, "asymmetry": 0.82, "Vzz_axis": "towards a neighbouring P", "isotope": "17O", "quadrupole_coupling_size_MHz": 4.63, "highest_NQR_line_MHz": 1.26}}}, "ground_state": {"method": "r²SCAN+U", "program": "dft", "energy_above_hull_meV_per_atom": 96, "magnetic_order": "antiferromagnetic"}, "notes_on_the_results": {"notes": ["By Löwdin's projections, O1's p orbital along the axis of Vzz holds 1.82 electrons, and the two across it 1.61 each on average; O3's p orbital along the axis of Vzz holds 1.58 electrons, and the two across it 1.76 each on average; O5's p orbital along the axis of Vzz holds 1.48 electrons, and the two across it 1.80 each on average. These counts move charge from anions to cations, so they compare only between sites with like neighbours, and to about 0.03 electron. In our tests such counts followed large changes of a gradient, but not always those of about 10%.", "Where the asymmetry is near 1, Vzz's sign and axis say little.", "The remaining notes are on the crystal's structure and ground state.", "The electrons with a U may settle in several states, and this is the lowest that a search found in this cell."]}, "run_times": {"this_property": ["r²SCAN+U single point with electric field gradients (20 atoms, 144 k-points, spin-polarised): 63 s on 16 vCPUs (AMD EPYC).", "r²SCAN+U single point (20 atoms, 144 k-points, spin-polarised): 68 s on 16 vCPUs (AMD EPYC).", "Together these used 35 vCPU-minutes."]}}